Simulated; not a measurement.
{"what": "The passage of one P atom through monolayer 1H-WS₂ with no defect.", "series": ["Non-metal atoms through monolayer 1H-WS₂ with no defect (the atom changes)", "P atoms through openings in monolayer 1H-WS₂ (the opening changes)", "P atoms through sheets with no defect (the sheet changes)"], "method": "Plane-wave PAW DFT in VASP 6.6.1, with Gaussian smearing of 0.01 eV, and a correction of the energy for the cell's dipole. Structures, and every value that names no other method, are from r²SCAN+rVV10 on Γ alone, at its own lattice constant. Structures, paths and vibrations are on quicker settings (450 eV, coarser grids and softer datasets), and the values under energies are single points at 500 eV. At each minimum and top the next lower total moment was tried too. So was the next higher, if the free guest and the empty sheet have that much, if moments were opposed, or if the gap for turning a spin was under 1.2 eV. Where a low-lying state had two or more unpaired electrons on separate atoms, one start with those opposed was tried as well. The values of HSE06+D3(BJ), rev-vdW-DF2, RPBE+D3(0) are single points at those structures, from r²SCAN+rVV10's lowest spin state and any of another total within 0.4 eV, and not their own minima or saddles. D3 is added by the library dftd3, with no three-body term. Each value under energies includes the change that r²SCAN+rVV10 gave on a shifted 2×2 k-mesh. The periodic cell is neutral, with one guest, and the sheet free-standing, with no substrate or field. Spin is collinear, with no spin–orbit coupling. Energies are static, with no zero-point or thermal terms, except where they say so.", "search": "The learned potential PET-MAD-S 1.6 proposed the structures: it dropped the atom on up to ten spots of each face (or of one, where they're alike) and put it at 16 random places in the sheet, all within 2.4 Å of the cell's middle, and relaxed 9 ways through, of which 3 had their minima relaxed in DFT. The minima and tops given here were then relaxed in r²SCAN+rVV10, with every atom free and the cell fixed, by our own optimiser. A hop's images were roughly relaxed across it, each with a spring to its proposed place, and its saddle was then converged with no spring. A saddle's order was tested only in the guest's own vibrations. The atom was also dropped on any of the usual sites that those lacked in r²SCAN+rVV10 itself, and straight over the potential's best landing if that lay within the sheet and no other drop had reached it. The path is the lowest over all those hops, which may be joined through copies by symmetry. Hops that looked far lower than the highest weren't climbed. No path was tried on which the atom stays behind in place of one of the sheet's, or carries one away, so a lower route may exist.", "lab_check": "This kind missed its only measured barrier: r²SCAN+rVV10 gives 4.2 eV for H through flat graphene, four times the 1.0 eV that one lab infers for it (Sun et al., arXiv:1912.09220), perhaps of another process. H's binding to graphene is within 3% of a value inferred from its lifetime on graphite, and Si's bond in graphene's vacancy within 4% of its imaged length. Six of seven observed sites or moments are right. The exception is H on h-BN, which is seen on B in a thin film, and here rests unbonded. Nothing is checked for the chalcogenides, or for a barrier at a defect.", "known_errors": "The search can miss a lower path or minimum. Two random cases that were searched again, harder and from another seed, gave the same within 1 meV, which is too few to say how often. The cell's size is still untested for atoms. The other functionals are at the main one's lattice constant, so part of their spread is strain. In graphene and h-BN, RPBE gains about 0.8 eV for each Å by which the sheet's bonds lengthen in all, which can be most of a low barrier, and rev-vdW-DF2 a third of that. ", "definitions": "A minimum counts if the guest has pulled none of the sheet's atoms from its place, or else only where no other was found. A landing is the lowest such one that an atom dropped from that side relaxed into, which can lie within the sheet, or any lower one on the paths at over 2.1 Å from the middle on that side, if the way from there has the same top. A barrier is the path's top over that landing, so it leaves out the energy to get away again afterwards. The binding energy is the free atom's and the empty sheet's, less that of the deepest minimum that counts, which needn't lie on the path. A height is over the sheet's middle plane, as that lies about the atom.", "empty_sheet": {"cell": "W27S54", "lattice_constant_A": 3.175, "faces_are_alike": true, "widest_straight_channel_radius_to_the_nuclei_A": 1.83, "cell_moment_muB": 0, "gap_between_the_cells_levels_at_Γ_eV": {"r²SCAN+rVV10": 1.95, "HSE06+D3(BJ)": 2.32}}, "free_atom_moment_muB": {"r²SCAN+rVV10": 3.0, "HSE06+D3(BJ)": 3.0, "rev-vdW-DF2": 3.0, "RPBE+D3(0)": 3.0}, "outcome": "In r²SCAN+rVV10 the top lies 3.4 eV over the free atom, so a landed atom leaves the sheet more easily than it passes, unless leaving has as high a barrier, which wasn't calculated.", "energies": {"barrier_from_above_eV": {"r²SCAN+rVV10": 3.97, "HSE06+D3(BJ)": 3.43, "rev-vdW-DF2": 3.82, "RPBE+D3(0)": 4.14}, "binding_energy_eV": {"r²SCAN+rVV10": 0.58, "HSE06+D3(BJ)": 0.68, "rev-vdW-DF2": 0.75, "RPBE+D3(0)": 0.71}, "top_over_the_free_atom_eV": {"r²SCAN+rVV10": 3.39, "HSE06+D3(BJ)": 2.75, "rev-vdW-DF2": 3.07, "RPBE+D3(0)": 3.43}}, "agreement": {"barrier_from_above": "The 4 functionals span 0.71 eV (18% of r²SCAN+rVV10's value), and agree on the sign.", "binding_energy": "The 4 functionals span 0.17 eV (29% of r²SCAN+rVV10's value), and agree on the sign.", "top_over_the_free_atom": "The 4 functionals span 0.68 eV (20% of r²SCAN+rVV10's value), and agree on the sign."}, "the_guest's_vibrations_per_cm": {"about": "Harmonic, and negative where imaginary. The sheet is held still, so the top's lowest, which is taken as the one along the path, can be real. Those under about 100, or 200 for H, are within the noise.", "at_the_landing_from_above": [79, 105, 373], "at_the_top": [151, 572, 583]}, "what_zero_point_energy_would_add_to_the_barrier_eV": 0.04, "rates": {"about": "Passages a second of an atom at the upper landing, by harmonic transition-state theory with no tunnelling: the prefactor times exp(−barrier/kT). The prefactor has only the guest's own vibrations and zero-point energy, with the sheet held still and soft or imaginary modes taken as at least 50 cm⁻¹, so it's rough, by a factor of ten or more. It leaves out getting away on the far side, and the atom's leaving, pairing or etching the sheet by easier ways.", "at_25_C": {"log10_of_the_prefactor_per_s": 11.2, "log10_of_the_rate_per_s": {"r²SCAN+rVV10": -55.9, "HSE06+D3(BJ)": -46.7, "rev-vdW-DF2": -53.3, "RPBE+D3(0)": -58.7}, "spread_in_decades": 12.0}, "at_400_C": {"log10_of_the_prefactor_per_s": 11.4, "log10_of_the_rate_per_s": {"r²SCAN+rVV10": -18.3, "HSE06+D3(BJ)": -14.3, "rev-vdW-DF2": -17.2, "RPBE+D3(0)": -19.6}, "spread_in_decades": 5.3}}, "landing_from_above": {"height_A": 3.56, "nearest_neighbours_A": {"S": [2.02]}, "moment_in_the_guest's_paw_sphere_muB": 0.36, "guest_bader_charge_e": 0.3, "largest_move_of_a_sheet_atom_A": 0.04, "cell_moment_muB": {"r²SCAN+rVV10": 1.0, "HSE06+D3(BJ)": 1.0, "rev-vdW-DF2": 1.0, "RPBE+D3(0)": 1.0}, "gap_between_the_cells_levels_at_Γ_eV": {"r²SCAN+rVV10": 0.66, "HSE06+D3(BJ)": 1.19}}, "top_of_the_path": {"height_A": -0.02, "nearest_neighbours_A": {"W": [2.21, 2.21, 2.21]}, "moment_in_the_guest's_paw_sphere_muB": 0.0, "guest_bader_charge_e": 0.2, "largest_move_of_a_sheet_atom_A": 0.38, "cell_moment_muB": {"r²SCAN+rVV10": 1.0, "HSE06+D3(BJ)": 1.0, "rev-vdW-DF2": 1.0, "RPBE+D3(0)": 1.0}, "about_the_moments": "On the finer k-mesh r²SCAN+rVV10 gives the cell 0.0 μB, so these moments come partly from the coarser one.", "gap_between_the_cells_levels_at_Γ_eV": {"r²SCAN+rVV10": 0.11, "HSE06+D3(BJ)": 0.33}, "energy_of_deforming_the_sheet_alone_eV": 3.86}, "lower_minimum_with_an_atom_of_the_sheet_out_of_its_place": {"under_the_deepest_that_counts_on_the_quicker_settings_eV": 1.44, "height_A": 1.55, "from_the_axis_A": 1.78, "nearest_neighbours_A": {"S": [1.94], "W": [2.41, 2.41, 2.47]}, "sheet_bonds_opened": ["S–W from 2.41 to 3.98 Å", "S–W from 2.41 to 3.96 Å", "S–W from 2.41 to 3.96 Å"]}, "path": {"about": "From above to below, in r²SCAN+rVV10 on the quicker settings and the coarser mesh. Energies count from the landing from above, and the images' include the smearing's entropy. Images are only roughly relaxed, on springs, and can lie a few per cent over a saddle. Of two humps in a hop that mirror each other only one was climbed.", "steps": [{"minimum_eV": 0.0, "height_A": 3.56, "nearest_neighbours_A": {"S": [2.02]}}, {"hop": "climbed", "top_eV": 3.56, "images_height_A": [3.56, 3.52, 3.4, 3.16, 2.83, 2.36, 1.89, 1.43, 0.8, 0.45], "images_eV": [0.0, 0.11, 0.44, 1.09, 2.27, 2.8, 2.72, 3.4, 3.56, 3.43], "images_cell_moment_muB": [1.0, 1.0, 1.0, 1.0, 3.0, 1.0, 1.0, 1.0, 1.0, 1.0], "its_dips_relaxed": [{"minimum_eV": 1.02, "height_A": 2.08, "nearest_neighbours_A": {"S": [1.99], "W": [2.58, 2.58]}}]}, {"minimum_eV": 3.43, "height_A": 0.45, "nearest_neighbours_A": {"S": [2.2, 2.3], "W": [2.24, 2.25, 2.31]}}, {"hop": "climbed", "top_eV": 3.65, "images_height_A": [0.45, 0.2, -0.02, -0.19, -0.45], "images_eV": [3.43, 3.53, 3.65, 3.54, 3.43], "images_cell_moment_muB": [1.0, 1.0, 1.0, 1.0, 1.0]}, {"minimum_eV": 3.43, "height_A": -0.45, "nearest_neighbours_A": {"S": [2.2, 2.3], "W": [2.24, 2.25, 2.31]}}, {"hop": "climbed", "top_eV": 3.57, "images_height_A": [-0.45, -0.8, -1.46, -1.92, -2.43, -2.96, -3.19, -3.4, -3.52, -3.56], "images_eV": [3.43, 3.57, 3.31, 2.64, 2.79, 1.64, 1.14, 0.46, 0.11, 0.0], "images_cell_moment_muB": [1.0, 1.0, 1.0, 1.0, 1.0, 1.0, 1.0, 1.0, 1.0, 1.0], "its_dips_relaxed": [{"minimum_eV": 1.02, "height_A": -2.09, "nearest_neighbours_A": {"S": [1.99], "W": [2.58, 2.59]}}]}, {"minimum_eV": 0.0, "height_A": -3.56, "nearest_neighbours_A": {"S": [2.02]}}], "higher_paths_tops_eV": [3.83, 4.29]}, "structures": {"about": "Cartesian positions in Å, from r²SCAN+rVV10, of the guest and then of 24 of the sheet's atoms about its way.", "cell": [[14.286, 8.248, 0.0], [-14.286, 8.248, 0.0], [0.0, 0.0, 17.0]], "empty": ["W 3.17 1.83 0.00", "S -3.17 3.67 1.56", "S -3.17 3.67 -1.56", "W 0.00 1.83 0.00", "S 1.59 0.92 1.56", "S 1.59 0.92 -1.56", "W -1.59 4.58 0.00", "S 0.00 3.67 1.56", "S 0.00 3.67 -1.56", "W 0.00 -3.67 0.00", "W -1.59 -0.92 0.00", "S 0.00 -1.83 1.56", "S 0.00 -1.83 -1.56", "W 1.59 -0.92 0.00", "S 3.17 -1.83 1.56", "S 3.17 -1.83 -1.56", "W -4.76 -0.92 0.00", "S -3.17 -1.83 1.56", "S -3.17 -1.83 -1.56", "S -4.76 0.92 1.56", "S -4.76 0.92 -1.56", "W -3.17 1.83 0.00", "S -1.59 0.92 1.56", "S -1.59 0.92 -1.56"], "landing_from_above": ["P -1.51 0.95 3.56", "W 3.18 1.83 0.00", "S -3.18 3.66 1.56", "S -3.18 3.68 -1.58", "W 0.02 1.85 0.01", "S 1.59 0.92 1.57", "S 1.59 0.92 -1.56", "W -1.59 4.58 0.00", "S 0.00 3.67 1.57", "S 0.00 3.67 -1.56", "W 0.00 -3.66 0.00", "W -1.58 -0.95 -0.02", "S -0.01 -1.83 1.56", "S 0.01 -1.84 -1.58", "W 1.58 -0.92 0.00", "S 3.17 -1.83 1.56", "S 3.17 -1.83 -1.56", "W -4.76 -0.91 0.00", "S -3.17 -1.83 1.56", "S -3.18 -1.84 -1.57", "S -4.76 0.92 1.56", "S -4.77 0.91 -1.57", "W -3.20 1.86 -0.02", "S -1.60 0.91 1.54", "S -1.58 0.92 -1.54"], "top_of_the_path": ["P -0.01 0.01 -0.02", "W 3.21 1.85 0.00", "S -3.17 3.69 1.55", "S -3.17 3.69 -1.55", "W 0.02 2.21 0.00", "S 1.65 0.94 1.56", "S 1.65 0.94 -1.56", "W -1.57 4.66 0.00", "S 0.00 3.86 1.66", "S 0.00 3.86 -1.65", "W 0.00 -3.71 0.00", "W -1.90 -1.13 0.00", "S 0.01 -1.90 1.56", "S 0.01 -1.90 -1.56", "W 1.91 -1.10 0.00", "S 3.34 -1.93 1.66", "S 3.34 -1.93 -1.66", "W -4.82 -0.97 0.00", "S -3.34 -1.93 1.66", "S -3.34 -1.93 -1.66", "S -4.78 0.90 1.55", "S -4.78 0.90 -1.55", "W -3.23 1.86 0.00", "S -1.64 0.95 1.54", "S -1.64 0.95 -1.55"]}, "run_times": ["r²SCAN+rVV10 relaxations of the perfect sheet's unit in VASP, at eight lattice constants (3 atoms): 508 s on 32 vCPUs (AMD EPYC).", "r²SCAN+rVV10 relaxation in VASP, with any trials of other spin states, 13 runs (81 to 82 atoms): 286 to 7,958 s each on 32 vCPUs (AMD EPYC, Intel Xeon).", "a search for resting places and paths, by the learned potential PET-MAD-S 1.6 (82 atoms): 1,588 s on 8 vCPUs (Intel Xeon).", "r²SCAN+rVV10 relaxation of one image across its path, in VASP, 45 runs (82 atoms): 2,115 to 14,620 s each on 16 vCPUs (AMD EPYC, Intel Xeon).", "r²SCAN+rVV10 search for a saddle in VASP, with the guest's vibrations and any trials of other spin states there, 5 runs (82 atoms): 2,902 to 10,282 s each on 32 vCPUs (AMD EPYC, Intel Xeon).", "single points in VASP, with any trials of other spin states, by r²SCAN+rVV10, rev-vdW-DF2, RPBE+D3(0), 3 runs (81 to 82 atoms): 3,449 to 15,276 s each on 16 vCPUs (AMD EPYC, Intel Xeon).", "single points in VASP, with any trials of other spin states, by r²SCAN+rVV10, HSE06+D3(BJ), 3 runs (81 to 82 atoms): 1,791 to 6,609 s each on 32 vCPUs (AMD EPYC, Intel Xeon).", "single points in VASP, with any trials of other spin states, by r²SCAN+rVV10, 2 runs (81 to 82 atoms): 4,345 to 5,894 s each on 16 vCPUs (AMD EPYC, Intel Xeon).", "the guest's vibrations by finite differences, in r²SCAN+rVV10, in VASP (82 atoms): 4,090 s on 16 vCPUs (AMD EPYC).", "single points in VASP, with any trials of other spin states, by r²SCAN+rVV10, rev-vdW-DF2, RPBE+D3(0) (1 atoms): 655 s on 8 vCPUs (AMD EPYC).", "single points in VASP, with any trials of other spin states, by r²SCAN+rVV10, HSE06+D3(BJ) (1 atoms): 441 s on 8 vCPUs (AMD EPYC).", "single points in VASP, with any trials of other spin states, by r²SCAN+rVV10 (1 atoms): 112 s on 8 vCPUs (AMD EPYC)."]}